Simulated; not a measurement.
{"title": "A matched pair for the selective deposition of HfO₂: HfCl₄, with SiMe₃(NMe₂) as the inhibitor, on WC(0001) and on SiO₂", "precursor": "HfCl₄ [hafnium tetrachloride]", "inhibitor": "SiMe₃(NMe₂) [(dimethylamino)trimethylsilane]", "co-reactant": "H₂O [water]", "series": ["Selective deposition: HfCl₄ [hafnium tetrachloride], after SiMe₃(NMe₂) [(dimethylamino)trimethylsilane], on two surfaces. The first is each member in turn, and the second is amorphous SiO₂ with 4.1 OH per nm²"], "method": "Plane-wave PAW DFT, on periodic slabs. Learned potentials quenched any glass and proposed the poses and paths, and r²SCAN+rVV10 refined the lowest, so it gives the structures, bond lengths and charges. The other functionals' energies are single points on those structures, with hybrids only where the slab has a gap. A lower pose or path may exist, and only a few sorts of first reaction were searched. On a layer those were up to three sorts at what is left of the surface, and one attack on the inhibitor.", "known_errors": "Such calculations failed our test of whether they predict a measured selectivity. A kinetic rule, which we fixed beforehand, turned their energies into a call of growth on one surface, on the other, or with no selectivity. It was right for 22 of 50 published cases (44%), where always saying “no selectivity” is right for 25. Of the 25 selective cases it got 6 and had 3 backwards, and it called 9 of the other 25 selective. Where all the functionals agreed it was right for 19 of 38. On 24 further cases it got 11, as does that same guess. This tests the slabs, the energies and that rule together, and says nothing of any one energy's accuracy. The simpler comparisons of rates that are given here weren't tested themselves, and neither they nor the methods' agreement should be read as a forecast of whether or where a film grows. Each surface is one small, ideal patch, which is taken to stay as it is. A rate is that of the most reactive site that was found, however scarce, so a face with few such sites can seem as reactive as one with many. Steps, grain boundaries, dirt, later reactions, the precursor's decomposition in the gas and the growth of nuclei are left out, so a ratio of first steps' rates isn't a film's selectivity. This method's transition states missed our check against measurements: r²SCAN+rVV10 put 18 of 19, mostly of small molecules on silicon and metals, lower against the gas than experiments do, and was off by 0.38 eV on average (76% of their mean size, or 3.7 decades in a rate at 250 °C), and rev-vdW-DF2 by 0.30 eV (59%). A second check judged r²SCAN+rVV10's mean errors by pass marks that we fixed beforehand. Its measurements are mostly of small molecules, and its desorptions mostly of weakly bound ones, near 200 K. The 55 free-energy barriers to desorption from metals were 22% off, mostly too high, which passes, but is no better than guessing one value for all (rev-vdW-DF2 was 30% off, mostly too low, and misses). Without Au and Ag r²SCAN+rVV10's error is 32%, which would miss. The 31 on bare oxides and graphite were 18% off, which passes (rev-vdW-DF2 was 29% off, and misses). The 20 prefactors of desorption were 1.5 decades off, mostly too high, which only just passes, but is no better than guessing one value for all. The 16 free-energy barriers to a first reaction on metals were 26% off, mostly too low, which misses (rev-vdW-DF2 was 26% off, mostly too low, and misses). The 14 free-energy barriers to a layer's decomposition on metals were 51% off, mostly too high, which misses, and is no better than guessing one value for all (rev-vdW-DF2 was 50% off, and misses). The worst was four times too high, in a perfect layer that left its fragments no free site, and 3 more layers gave no value. The 10 chances that a precursor reacts at a collision were 4.2 decades off, too high in 8, which misses, and is no better than guessing one value for all (rev-vdW-DF2 was 4.0 decades off, too high in 8, and misses). About half of those references are our estimates from the dose that saturates a face, whereas the calculation is for its best site. The 12 chances that H₂ or CH₄ reacts at a collision with a metal were 1.6 decades off, too high in 12, which passes (rev-vdW-DF2 was 1.0 decades off, too high in 10, and passes). The 43 full layers' densities were 27% off, which misses. On metals the outcome was right for 42 of 43 molecules that react on heating, and 18 of 27 that leave whole, which misses. Another 5 of its slowest cases hadn't ended. No rate was checked for a precursor of Mo, Ru or Hf, on a native oxide, or for any precursor on a layer. The SiO₂ slab isn't in its lowest form. The values here count from the slab as it was prepared, unless they say otherwise.", "definitions": "Energies are electronic ones, in eV, with no zero-point term. A binding energy, a top and a reaction energy count from the surface and the molecule apart, and are negative where they lie lower. A reaction's top is its highest saddle, or what stands in for one, and its products may lie higher still. Its barrier is that top above the whole molecule's bound state, as it's given. No barrier was searched between that state and the gas or a path's start, so the desorption barrier is taken as the binding's size. A reaction's values are those of the site where its path was followed, and its product may lie lower at another. A table of the fastest reaction's rates takes each method's own fastest at each temperature. But on a layer each reaction's way in from the gas was followed too, and gives the top where it's the harder step. A layer's loss counts from the intact layer, with any co-reactant apart. It's that of one of the better-held molecules, so a weaker one may go sooner, and the last ones later. A method that has no value for it is given r²SCAN+rVV10's in the fates. Those and the uptakes are a freshly dosed layer's, before any co-reactant. A star marks what is bound to the surface, and ·H a molecule or ligand that has taken up a hydrogen.", "rates": {"about": "Rates are by transition-state theory, from each named method's energies on r²SCAN+rVV10's structures, with a value for each temperature. The spread is the range of the methods' logarithms. rev-vdW-DF2 and optB88-vdW are close kin, so their agreement shows little. Gases are ideal, with their translation, rigid rotation, symmetry number and spin. Calculated vibrations are r²SCAN+rVV10's harmonic ones, of the whole molecule and of the surface's light atoms that it engages. A small imaginary one counts as real, and any under 50 cm⁻¹ is raised to that. Vibrations from the clean face are r²SCAN+rVV10's harmonic ones for the same sort of state without the inhibitor, so they leave out any entropy that crowding takes. Estimated vibrations come from a rule of ours, which turns a gas's rigid motions into soft vibrations and is fitted to calculated ones, so their prefactors are only typical ones. On 919 calculated states, most of them outside that fit, it misses the free energy's thermal part by 12% on average (about 13-fold in a rate at 280 °C), and by far more with bulky ligands, so it's shifted to match a like calculated state where there is one. Every site is taken to cover 0.2 nm², to match the calculated one, to ignore its neighbours and to trap each molecule that strikes it while it's empty. Desorption follows from that by detailed balance. “At once” marks a constant over kT/h, about 10¹³ s⁻¹, where this theory fails and no spread is given. A reaction's rate is how fast an unreacted site is converted for good, if that were its only reaction. A product can fall back until its by-product leaves, or until a further step uses it up, which is assumed to take a second. Only the time that a site spends unreacted is counted, so a rate can exceed that step's. A reaction with no barrier, whose product lies below the bound molecule, is taken straight from the gas, with no wait as that molecule, so its rate is an upper limit. A layer's group that leaves as a molecule counts as lost only once it's in the gas. An H atom that splits off an arriving molecule on a metal is assumed not to return. The rate includes the wait for a molecule, so it can't exceed the collisions, and methods that all reach that limit may still differ on the barrier. Tunnelling, other conformers and a weakly bound molecule's free gliding are left out, so the spread isn't the whole error. These are single steps on an ideal face, and not rates of growth.", "celsius": [150, 250, 350], "pressures_Pa": {"inhibitor": 100, "co-reactant": 100}}, "surfaces": {"WC(0001)": {"is": "bare WC(0001), ending in W", "work_function_eV": {"r²SCAN+rVV10": 5.17}}, "SiO₂": {"is": "amorphous SiO₂ with 4.1 OH per nm²", "note": "This is one patch of 1.5 nm² of one glass, whose sites differ from each other and from other patches'. It has strained small rings, and hollows about 5 Å deep.", "slab's_band_edges_from_the_vacuum_eV": {"r²SCAN+rVV10": {"highest_filled": -8.15, "lowest_empty": -1.93}, "HSE06-D3(BJ)": {"highest_filled": -9.09, "lowest_empty": -1.75}}}}, "precursor_on_the_clean_surfaces": {"WC(0001)": {"cell": "0.88 nm², 84 atoms before the gas, 3×3 k-points and 510 eV", "doubts": ["Some of these results are doubtful; see the notes after them."], "whole_molecule": {"held_by": "5 bonds between its Cl and the face's W", "shortest_distances_Å": {"its Cl to the face's W": 2.56}, "its_most_stretched_bond": "Hf–Cl, by 22%", "bader_charge_of_the_bound_molecule_e": -0.7, "binding_energy_eV": {"r²SCAN+rVV10": -2.61, "rev-vdW-DF2": -2.4, "optB88-vdW": -2.35, "spread": "0.26 eV (10%)"}, "vibrations": "calculated", "desorption": {"log10_prefactor_per_second_at_250_C": 17.4, "log10_rate_constant_per_second": {"r²SCAN+rVV10": [-12.4, -6.7, -2.9], "rev-vdW-DF2": [-9.9, -4.7, -1.2], "optB88-vdW": [-9.3, -4.2, -0.7], "spread": [3.1, 2.5, 2.2]}}}, "fastest_reaction_by_r²SCAN+rVV10_at_250_C": {"equation": "HfCl₄ → HfCl₃* + Cl* (one of its paths)", "doubts": ["Some of these results are doubtful; see the notes after them."], "sort": "a reaction in which its Hf–Cl bond parts", "bader_charge_of_the_gas's_atoms_at_its_end_e": -0.64, "reaction_energy_eV": {"r²SCAN+rVV10": -2.86, "rev-vdW-DF2": -2.54, "optB88-vdW": -2.45, "spread": "0.41 eV (14%)"}, "vibrations": "calculated", "notes_on_the_results": {"doubts": ["No barrier was found on the path to its product, so its rate is an upper limit.", "Its path starts from a shallow minimum 0.54 eV above the bound molecule in r²SCAN+rVV10, so a molecule that has settled needs at least that much."]}}, "log10_rate_of_the_fastest_reaction_per_site_per_second": {"r²SCAN+rVV10": [4.2, 4.1, 4.1], "rev-vdW-DF2": [4.2, 4.1, 4.1], "optB88-vdW": [4.2, 4.1, 4.1], "spread": [0.0, 0.0, 0.0]}, "other_reactions": [{"equation": "HfCl₄ → HfCl₃* + Cl* (one of its paths)", "r²SCAN+rVV10": {"top_eV": -2.27, "reaction_energy_eV": -2.77}, "notes_on_the_results": {"doubts": ["At 250 °C its product mostly falls back."]}}], "notes_on_the_results": {"doubts": ["The bound molecule has a bond far longer than in the gas (Hf–Cl, by 22%), so it's only loosely called whole.", "The search for poses also met a reacted state (HfCl₄ → HfCl₂* + Cl* + Cl*) at about -3.0 eV in r²SCAN+rVV10, below the bound molecule and every product on the surface that is given. No path to it is given, so the molecule may be held more firmly than these values and rates suggest."]}}, "SiO₂": {"cell": "1.45 nm², 101 atoms before the gas, 1×1 k-points and 540 eV", "whole_molecule": {"held_by": "2 bonds between its Hf and the face's O and 2 hydrogen bonds between its Cl and the face's H", "shortest_distances_Å": {"its Hf to the face's O": 2.32, "its Cl to the face's H": 2.36}, "its_most_stretched_bond": "Hf–Cl, by 6%", "bader_charge_of_the_bound_molecule_e": -0.04, "binding_energy_eV": {"r²SCAN+rVV10": -1.32, "rev-vdW-DF2": -1.03, "optB88-vdW": -1.28, "HSE06-D3(BJ)": -1.36, "ωB97M-V": -1.44, "spread": "0.41 eV (31%)"}, "vibrations": "calculated", "desorption": {"log10_prefactor_per_second_at_250_C": 17.4, "log10_rate_constant_per_second": {"r²SCAN+rVV10": [3.0, 5.7, 7.6], "rev-vdW-DF2": [6.4, 8.5, 9.9], "optB88-vdW": [3.5, 6.2, 8.0], "HSE06-D3(BJ)": [2.5, 5.4, 7.3], "ωB97M-V": [1.6, 4.6, 6.7], "spread": [4.8, 3.9, 3.2]}}}, "fastest_reaction_by_r²SCAN+rVV10_at_250_C": {"equation": "O–H* + HfCl₄ → O–HfCl₃* + HCl", "sort": "exchange of its Cl with the face's O–H", "lengths_at_its_top_Å": {"O–H, parting": 1.39, "H–Cl, forming": 1.43, "Hf–O, forming": 2.1}, "barrier_eV": {"r²SCAN+rVV10": 0.59, "rev-vdW-DF2": 0.57, "optB88-vdW": 0.59, "HSE06-D3(BJ)": 0.63, "ωB97M-V": 0.72, "spread": "0.15 eV (25%)"}, "top_eV": {"r²SCAN+rVV10": -0.73, "rev-vdW-DF2": -0.47, "optB88-vdW": -0.69, "HSE06-D3(BJ)": -0.73, "ωB97M-V": -0.72, "spread": "0.26 eV (36%)"}, "reaction_energy_with_the_by_product_in_the_gas_eV": {"r²SCAN+rVV10": -0.56, "rev-vdW-DF2": -0.43, "optB88-vdW": -0.59, "HSE06-D3(BJ)": -0.66, "ωB97M-V": -0.67, "spread": "0.24 eV (43%)"}, "desorption_barrier_of_the_by_product_eV": {"r²SCAN+rVV10": 0.5, "rev-vdW-DF2": 0.4, "optB88-vdW": 0.49, "HSE06-D3(BJ)": 0.43, "ωB97M-V": 0.49, "spread": "0.10 eV (20%)"}, "vibrations": "calculated", "log10_prefactor_per_second_at_250_C": 12.5}, "log10_rate_of_the_fastest_reaction_per_site_per_second": {"r²SCAN+rVV10": [4.2, 4.1, 4.0], "rev-vdW-DF2": [4.1, 3.7, 3.1], "optB88-vdW": [4.2, 4.1, 4.0], "HSE06-D3(BJ)": [4.2, 4.1, 4.0], "ωB97M-V": [4.1, 4.1, 4.0], "spread": [0.1, 0.4, 0.9]}}}, "inhibitor_on_the_clean_surfaces": {"WC(0001)": {"cell": "0.88 nm², 84 atoms before the gas, 3×3 k-points and 510 eV", "doubts": ["Some of these results are doubtful; see the notes after them."], "whole_molecule": {"held_by": "1 bond between its N and the face's W", "shortest_distances_Å": {"its N to the face's W": 2.45}, "its_most_stretched_bond": "Si–N, by 5%", "bader_charge_of_the_bound_molecule_e": -0.11, "binding_energy_eV": {"r²SCAN+rVV10": -1.31, "rev-vdW-DF2": -1.14, "optB88-vdW": -1.19, "spread": "0.17 eV (13%)"}, "vibrations": "calculated", "desorption": {"log10_prefactor_per_second_at_250_C": 19.2, "log10_rate_constant_per_second": {"r²SCAN+rVV10": [4.2, 7.1, 9.0], "rev-vdW-DF2": [6.2, 8.7, 10.4], "optB88-vdW": [5.6, 8.2]}}}, "fastest_reaction_by_r²SCAN+rVV10_at_250_C": {"equation": "SiMe₃(NMe₂) → C₅H₁₄NSi* + H*, by C–H scission", "doubts": ["Some of these results are doubtful; see the notes after them."], "sort": "scission of one of its C–H bonds", "lengths_at_its_top_Å": {"C–H, parting": 1.44}, "bader_charge_of_the_gas's_atoms_at_its_end_e": -1.25, "barrier_eV": {"r²SCAN+rVV10": 0.32, "rev-vdW-DF2": 0.3, "optB88-vdW": 0.4, "spread": "0.10 eV (31%)"}, "top_eV": {"r²SCAN+rVV10": -0.98, "rev-vdW-DF2": -0.84, "optB88-vdW": -0.79, "spread": "0.19 eV (19%)"}, "reaction_energy_eV": {"r²SCAN+rVV10": -3.1, "rev-vdW-DF2": -2.74, "optB88-vdW": -2.63, "spread": "0.47 eV (15%)"}, "vibrations": "calculated", "log10_prefactor_per_second_at_250_C": 11.9, "notes_on_the_results": {"doubts": ["Its reaction energy is that of a lower form of the product, to which no way was calculated."]}}, "log10_rate_of_the_fastest_reaction_per_site_per_second": {"r²SCAN+rVV10": [5.4, 5.3, 5.3], "rev-vdW-DF2": [5.4, 5.3, 5.0], "optB88-vdW": [5.4, 5.3, 4.7], "spread": [0.0, 0.0, 0.6]}, "other_reactions": [{"equation": "SiMe₃(NMe₂) → SiMe₃* + NMe₂*", "doubts": ["Some of these results are doubtful; see the notes after them."], "r²SCAN+rVV10": {"top_eV": -0.72, "reaction_energy_eV": -2.48}, "notes_on_the_results": {"doubts": ["Its saddle is DFT's version of a proposed path's top, and wasn't joined to the reactants and the product, so a higher one may lie on the way.", "On its path the molecule comes near its periodic image, so the values include that contact.", "Its reaction energy is that of a lower form of the product, to which no way was calculated."]}}, {"equation": "SiMe₃(NMe₂) → SiC₄H₁₂N* + CH₃*", "doubts": ["Some of these results are doubtful; see the notes after them."], "r²SCAN+rVV10": {"top_eV": -0.71, "reaction_energy_eV": -3.56}, "notes_on_the_results": {"doubts": ["Its reaction energy is that of a lower form of the product, to which no way was calculated."]}}], "notes_on_the_results": {"doubts": ["The search for poses also met a reacted state (SiMe₃(NMe₂) → SiC₄H₁₂N* + CH₂* + H*) at about -3.8 eV in r²SCAN+rVV10, below the bound molecule and every product on the surface that is given. No path to it is given, so the molecule may be held more firmly than these values and rates suggest."]}}, "SiO₂": {"cell": "1.45 nm², 101 atoms before the gas, 1×1 k-points and 540 eV", "whole_molecule": {"held_by": "1 hydrogen bond between its N and the face's H", "shortest_distances_Å": {"its N to the face's H": 1.61}, "its_most_stretched_bond": "Si–N, by 3%", "bader_charge_of_the_bound_molecule_e": 0.12, "binding_energy_eV": {"r²SCAN+rVV10": -1.08, "rev-vdW-DF2": -1.06, "optB88-vdW": -1.3, "HSE06-D3(BJ)": -1.18, "ωB97M-V": -1.06, "spread": "0.24 eV (22%)"}, "vibrations": "calculated", "desorption": {"log10_prefactor_per_second_at_250_C": 18.4, "log10_rate_constant_per_second": {"r²SCAN+rVV10": [6.5, 8.8, 10.3], "rev-vdW-DF2": [9.0, 10.5], "optB88-vdW": [4.0, 6.7, 8.6], "HSE06-D3(BJ)": [5.4, 9.6], "ωB97M-V": [6.9, 9.1, 10.6]}}}, "fastest_reaction_by_r²SCAN+rVV10_at_250_C": {"equation": "O–H* + SiMe₃(NMe₂) → O–SiMe₃* + HNMe₂", "doubts": ["Some of these results are doubtful; see the notes after them."], "sort": "exchange of its NMe₂ with the face's O–H", "lengths_at_its_top_Å": {"O–H, parting": 2.16, "H–N, forming": 1.02, "Si–O, forming": 1.93}, "barrier_eV": {"r²SCAN+rVV10": 0.45, "rev-vdW-DF2": 0.48, "optB88-vdW": 0.43, "HSE06-D3(BJ)": 0.54, "ωB97M-V": 0.38, "spread": "0.16 eV (36%)"}, "top_eV": {"r²SCAN+rVV10": -0.64, "rev-vdW-DF2": -0.59, "optB88-vdW": -0.87, "HSE06-D3(BJ)": -0.64, "ωB97M-V": -0.68, "spread": "0.28 eV (44%)"}, "reaction_energy_with_the_by_product_in_the_gas_eV": {"r²SCAN+rVV10": -0.99, "rev-vdW-DF2": -0.92, "optB88-vdW": -1.02, "HSE06-D3(BJ)": -1.01, "ωB97M-V": -1.0, "spread": "0.10 eV (10%)"}, "desorption_barrier_of_the_by_product_eV": {"r²SCAN+rVV10": 0.51, "rev-vdW-DF2": 0.47, "optB88-vdW": 0.66, "HSE06-D3(BJ)": 0.54, "ωB97M-V": 0.54, "spread": "0.19 eV (37%)"}, "vibrations": "calculated", "log10_prefactor_per_second_at_250_C": 12.1, "notes_on_the_results": {"doubts": ["An approximate top stands in for its transition state, so its rate is rough.", "Its top is a saddle that a separate search of ours found, and wasn't converged again here."]}}, "log10_rate_of_the_fastest_reaction_per_site_per_second": {"r²SCAN+rVV10": [4.4, 3.3, 2.6], "rev-vdW-DF2": [3.8, 2.8, 2.2], "optB88-vdW": [5.2, 5.1, 4.4], "HSE06-D3(BJ)": [4.1, 3.3, 2.6], "ωB97M-V": [4.8, 3.7, 2.9], "spread": [1.4, 2.3, 2.2]}}}, "inhibitor_layers": {"WC(0001)": {"form": "a layer of SiC₄H₁₂N and CH₃ from SiMe₃(NMe₂), held by Si–W and N–W bonds (SiMe₃(NMe₂) → SiC₄H₁₂N* + CH₃*)", "doubts": ["Some of these results are doubtful; see the notes after them."], "molecules_in_the_cell": 1, "molecules_per_nm2": 1.1, "height_Å": 4.3, "bonds_to_the_face_of_its_largest_fragment": {"Si–W": {"for_each_molecule": 3.0, "mean_Å": 2.68}, "N–W": {"for_each_molecule": 1.0, "mean_Å": 2.33}}, "share_of_the_face_hidden_from_above": 0.6, "widest_opening_from_above_Å": 4.0, "energy_of_adding_the_first_eV": {"r²SCAN+rVV10": -3.64, "rev-vdW-DF2": -3.17, "optB88-vdW": -2.98, "spread": "0.66 eV (18%)"}, "loss_by_heat": {"equation": "C₄H₁₂NSi* → CH₃* + C₃H₉NSi*", "doubts": ["Only the scission of one of each molecule's Si–C bonds was searched. Its other bonds may part far sooner.", "Some of these results are doubtful; see the notes after them."], "top_eV": {"r²SCAN+rVV10": 0.99, "rev-vdW-DF2": 0.87, "optB88-vdW": 0.87, "spread": "0.12 eV (12%)"}, "reaction_energy_eV": {"r²SCAN+rVV10": 0.05, "rev-vdW-DF2": -0.11, "optB88-vdW": -0.05, "spread": "0.16 eV"}, "vibrations": "calculated and estimated", "log10_rate_of_crossing_its_top_per_molecule_per_second": {"r²SCAN+rVV10": [1.4, 3.6, 5.2], "rev-vdW-DF2": [2.9, 4.8, 6.1], "optB88-vdW": [2.8, 4.8, 6.1], "spread": [1.5, 1.2, 0.9]}, "notes_on_the_results": {"doubts": ["By r²SCAN+rVV10 at 250 °C its product mostly falls back, so its rate of crossing is an upper limit on its decomposing by this path.", "In C₄H₁₂NSi* → CH₃* + C₃H₉NSi* nothing was followed to the gas. Its products lie where the path ended, which may be far above their lowest places. So the molecule may decompose nearly as fast as it crosses that top."]}}, "notes_on_the_results": {"doubts": ["By r²SCAN+rVV10's rates SiMe₃(NMe₂) → SiC₅H₁₄N* + ½ H₂ (by scission of one of its C–H bonds) is likelier than this form, but didn't hold in the layer's calculation."]}}, "SiO₂": {"form": "a layer of SiC₃H₉ from SiMe₃(NMe₂), held by Si–O bonds, in place of some of the face's H (SiMe₃(NMe₂) + H* → SiC₃H₉* + C₂H₇N)", "molecules_in_the_cell": 4, "molecules_per_nm2": 2.8, "height_Å": 3.1, "bonds_to_the_face": {"Si–O": {"for_each_molecule": 1.0, "mean_Å": 1.67}}, "share_of_the_face_hidden_from_above": 0.79, "widest_opening_from_above_Å": 3.2, "widest_opening_with_one_missing_Å": 5.1, "face's_protons_left_in_the_cell": {"O–H": 2}, "energy_of_adding_the_first_eV": {"r²SCAN+rVV10": -1.06, "rev-vdW-DF2": -0.97, "optB88-vdW": -1.11, "HSE06-D3(BJ)": -1.12, "ωB97M-V": -1.06, "spread": "0.15 eV (14%)"}, "loss_by_heat": {"equation": "C₃H₉OSi* + H* → C₃H₁₀OSi", "doubts": ["Some of these results are doubtful; see the notes after them."], "top_eV": {"r²SCAN+rVV10": 1.49, "rev-vdW-DF2": 1.39, "optB88-vdW": 1.46, "HSE06-D3(BJ)": 1.59, "ωB97M-V": 1.52, "spread": "0.20 eV (13%)"}, "reaction_energy_with_the_by_product_in_the_gas_eV": {"r²SCAN+rVV10": 2.16, "rev-vdW-DF2": 1.95, "optB88-vdW": 2.21, "HSE06-D3(BJ)": 2.31, "ωB97M-V": 2.17, "spread": "0.36 eV (17%)"}, "vibrations": "calculated and estimated", "log10_rate_per_molecule_per_second": {"r²SCAN+rVV10": [-5.6, -1.4, 1.1], "rev-vdW-DF2": [-3.7, -0.4, 1.9], "optB88-vdW": [-6.0, -1.5, 1.2], "HSE06-D3(BJ)": [-7.2, -2.5, 0.2], "ωB97M-V": [-5.7, -1.7, 0.8], "spread": [3.5, 2.1, 1.7]}, "notes_on_the_results": {"doubts": ["Its top has no imaginary vibration among the atoms that were moved, so it's very flat, or needs more of the face to move.", "A path with a saddle 0.28 eV lower was passed over, for its poorer product or its other stages.", "The step C₃H₉OSi* + H* → C₃H₁₀OSi uses up a cell's 2 remaining acidic H, so by itself it can take at most 2 of its 4 molecules, and only thins the layer.", "The layer is crowded, in that its weakest molecule gains 0.4 eV less than a lone one in r²SCAN+rVV10. Any one molecule's loss can relieve that, so a fast loss may only thin the layer."]}}, "loss_by_H₂O": {"equation": "C₃H₉Si* + H₂O → C₃H₁₀OSi + H*", "doubts": ["Some of these results are doubtful; see the notes after them."], "top_eV": {"rev-vdW-DF2": 1.15, "ωB97M-V": 1.22}, "reaction_energy_with_the_by_product_in_the_gas_eV": {"rev-vdW-DF2": 0.29, "optB88-vdW": 0.51, "HSE06-D3(BJ)": 0.46, "ωB97M-V": 0.45}, "vibrations": "calculated", "log10_rate_per_molecule_per_second": {"rev-vdW-DF2": [-12.5, -9.8], "HSE06-D3(BJ)": [-14.0, -11.0, -9.0], "ωB97M-V": [-13.4, -10.5, -8.6]}, "notes_on_the_results": {"doubts": ["The layer is crowded, in that its weakest molecule gains 0.4 eV less than a lone one in r²SCAN+rVV10. Any one molecule's loss can relieve that, so a fast loss may only thin the layer."]}}}}, "precursor_on_a_full_layer": {"WC(0001)": {"note": "These take the layer as given, though r²SCAN+rVV10 doesn't show it to stay at 150 or 250 or 350 °C.", "cell": "0.88 nm², with 106 atoms in the slab and its layer, 2×2 k-points and a cutoff of 510 eV", "not_searched": ["No further reaction was searched, since in the learned potential the precursor reacts freely with the face itself."], "whole_molecule": {"held_by": "bonding of its Hf to the face's W and bonding of its Cl to the face's W", "shortest_distances_Å": {"its Cl to the face's W": 2.57, "its Hf to the face's W": 2.87}, "height_of_its_Hf_above_the_undisturbed_layer's_highest_heavy_atom_Å": -0.8, "bader_charge_of_the_bound_molecule_e": -0.75, "binding_energy_eV": {"r²SCAN+rVV10": -1.86, "rev-vdW-DF2": -1.77, "optB88-vdW": -1.83, "spread": "0.09 eV (5%)"}, "vibrations": "estimated", "desorption": {"log10_prefactor_per_second_at_250_C": 17.5, "log10_rate_constant_per_second": {"r²SCAN+rVV10": [-3.3, 0.7, 3.4], "rev-vdW-DF2": [-2.2, 1.6, 4.1], "optB88-vdW": [-3.0, 1.0, 3.6], "spread": [1.1, 0.9, 0.7]}}}, "fastest_reaction_by_r²SCAN+rVV10_at_250_C": {"equation": "HfCl₄ → HfCl₃* + Cl*", "doubts": ["Some of these results are doubtful; see the notes after them."], "sort": "a reaction in which its Hf–Cl bond parts", "lengths_at_its_top_Å": {"Hf–Cl, parting": 2.57}, "reaction_energy_eV": {"r²SCAN+rVV10": -1.82, "rev-vdW-DF2": -1.71, "optB88-vdW": -1.71, "spread": "0.11 eV (6%)"}, "vibrations": "from the clean face and estimated", "log10_prefactor_per_second_at_250_C": 13.1, "notes_on_the_results": {"doubts": ["By r²SCAN+rVV10 at 250 °C its product mostly falls back, so its rate rests on the assumed further step, and would be higher if that is quicker."]}}}, "SiO₂": {"note": "These take the layer as given, though r²SCAN+rVV10 doesn't show it to stay at 350 °C.", "cell": "1.45 nm², with 149 atoms in the slab and its layer, 1×1 k-points and a cutoff of 540 eV", "whole_molecule": {"held_by": "no bond or hydrogen bond, going by distances", "shortest_distances_Å": {"its Hf to an inhibitor's C": 2.93}, "height_of_its_Hf_above_the_undisturbed_layer's_highest_heavy_atom_Å": 0.3, "bader_charge_of_the_bound_molecule_e": -0.02, "binding_energy_eV": {"r²SCAN+rVV10": -0.53, "rev-vdW-DF2": -0.39, "optB88-vdW": -0.66, "HSE06-D3(BJ)": -0.67, "ωB97M-V": -0.62, "spread": "0.28 eV (53%)"}, "vibrations": "estimated", "desorption": {"log10_prefactor_per_second_at_250_C": 16.5, "log10_rate_constant_per_second": {"r²SCAN+rVV10": [11.5, 12.5, 13.1], "rev-vdW-DF2": ["at once", "at once", "at once"], "optB88-vdW": [11.3, 12.1], "HSE06-D3(BJ)": [9.8, 11.1, 12.0], "ωB97M-V": [10.4, 11.6, 12.4]}}}, "fastest_reaction_by_r²SCAN+rVV10_at_250_C": {"equation": "O–H* + HfCl₄ → O–HfCl₃* + HCl", "doubts": ["Some of these results are doubtful; see the notes after them."], "sort": "exchange of its Cl with the face's O–H", "lengths_at_its_top_Å": {"O–H, parting": 1.55, "H–Cl, forming": 1.36, "Hf–O, forming": 2.05}, "vibrations": "calculated and from the clean face and estimated", "log10_prefactor_per_second_at_250_C": 11.6, "notes_on_the_results": {"doubts": ["Its product is a lower form that another search met, perhaps at another place, and no path to that form was searched."]}}, "other_reactions": [{"equation": "O–[C₃H₉Si]* + HfCl₄ → O–HfCl₃* + [C₃H₉Si]Cl, where the inhibitor's group is in square brackets", "doubts": ["Some of these results are doubtful; see the notes after them."], "notes_on_the_results": {"doubts": ["Its saddle wasn't followed down to the reactants and the products.", "Its product is a lower form that another search met, perhaps at another place, and no path to that form was searched."]}}]}}, "precursor_on_a_layer_with_one_molecule_missing": {"WC(0001)": "The cell holds one molecule, so this is the clean surface.", "SiO₂": {"note": "These take the layer as given, though r²SCAN+rVV10 doesn't show it to stay at 350 °C.", "cell": "1.45 nm², with 137 atoms in the slab and its layer, 1×1 k-points and a cutoff of 540 eV", "whole_molecule": {"held_by": "bonding of its Hf to the face's O", "shortest_distances_Å": {"its Hf to the face's O": 2.35}, "height_of_its_Hf_above_the_undisturbed_layer's_highest_heavy_atom_Å": -0.4, "bader_charge_of_the_bound_molecule_e": -0.06, "binding_energy_eV": {"r²SCAN+rVV10": -0.91, "rev-vdW-DF2": -0.67, "optB88-vdW": -0.95, "HSE06-D3(BJ)": -0.96, "ωB97M-V": -1.04, "spread": "0.37 eV (41%)"}, "vibrations": "estimated", "desorption": {"log10_prefactor_per_second_at_250_C": 17.4, "log10_rate_constant_per_second": {"r²SCAN+rVV10": [6.4, 8.5, 9.9], "rev-vdW-DF2": [9.2, 10.8, 11.9], "optB88-vdW": [5.9, 8.1, 9.6], "HSE06-D3(BJ)": [5.8, 8.0], "ωB97M-V": [4.8, 7.2, 8.8]}}}, "fastest_reaction_by_r²SCAN+rVV10_at_250_C": {"equation": "O–H* + HfCl₄ → O–HfCl₃* + HCl", "sort": "exchange of its Cl with the face's O–H", "lengths_at_its_top_Å": {"O–H, parting": 1.37, "H–Cl, forming": 1.45, "Hf–O, forming": 2.12}, "barrier_eV": {"r²SCAN+rVV10": 0.69, "rev-vdW-DF2": 0.6, "optB88-vdW": 0.62, "HSE06-D3(BJ)": 0.71, "ωB97M-V": 0.82, "spread": "0.22 eV (32%)"}, "top_eV": {"r²SCAN+rVV10": -0.22, "rev-vdW-DF2": -0.07, "optB88-vdW": -0.33, "HSE06-D3(BJ)": -0.25, "ωB97M-V": -0.23, "spread": "0.26 eV (118%)"}, "desorption_barrier_of_the_by_product_eV": {"r²SCAN+rVV10": 0.49, "rev-vdW-DF2": 0.39, "optB88-vdW": 0.46, "HSE06-D3(BJ)": 0.42, "ωB97M-V": 0.45, "spread": "0.10 eV (20%)"}, "vibrations": "calculated and from the clean face and estimated", "log10_prefactor_per_second_at_250_C": 13.1}, "log10_rate_of_the_fastest_reaction_per_site_per_second": {"r²SCAN+rVV10": [2.7, 2.1, 1.7], "rev-vdW-DF2": [1.0, 0.7, 0.6], "optB88-vdW": [3.8, 3.1, 2.6], "HSE06-D3(BJ)": [3.1, 2.5, 2.0], "ωB97M-V": [2.8, 2.2, 1.8], "spread": [2.8, 2.4, 2.0]}, "other_reactions": [{"equation": "O–[C₃H₉Si]* + HfCl₄ → O–HfCl₃* + [C₃H₉Si]Cl, where the inhibitor's group is in square brackets", "r²SCAN+rVV10": {"top_eV": 0.65}}]}}, "comparison": {"about": "These are calculated steps on ideal slabs, and no forecast of whether or where a film grows, even where the methods agree. A rule that we built on such steps called 22 of 50 published cases of selective deposition rightly (44%), where always saying “no selectivity” gets 25. What follows comes from the same states as the rates above. The precursor's uptake is how often an empty site gains it for at least a second. Where the bound molecule stays that long, every collision is assumed to count, less any that a calculated saddle before that state turns back. Otherwise it's the collisions times the chance of its likeliest reaction that leaves its central atom there. It has a range where a product can fall back or carry that atom off, or where the whole molecule, if it ignored its neighbours, would fill most sites but leaves within a second, as the further step that uses that state up takes a second or no time. Where r²SCAN+rVV10 has a by-product leave within that second, its calculated exit is the further step, and gives no range. By our own criterion the inhibitor stays where a lone molecule takes the layer's form within 100 s at 100 Pa, and then can't return to the gas within a second. A form that loses an H to a metal, or an acidic one to a bare metallic nitride's N or a metal's adsorbed O (whose hop to the metal is assumed), stays instead unless it's over 0.2 eV uphill in free energy, with that H adsorbed or gone as H₂ at 0.1 Pa, and always where we lack the H's energy. The layer is then taken to be complete, unless heat removes one of its molecules, or takes one over the top of a scission on a metal (other than a β hydrogen's), within a second, which may only thin it, and the precursor then has no rate. Nor has it where a form that wouldn't last crosses such a top, or loses one of two fragments other than H, sooner than it returns to the gas. Otherwise, where no form stays the surface is taken to be clean, though a few molecules may still break there, and where only another form does, whose layer wasn't calculated, the precursor has no rate. A layer is full by our own cut-off on what a further molecule gains, and a missing molecule's site is as it was before the inhibitor came. Further bonds, cross-links and reactions of a molecule's leftover ligands are left out, and only a few sorts of loss were searched. A form that has given off a by-product is assumed not to return, though on a hydroxylated oxide it might, by taking a neighbouring OH's proton.", "the_inhibitor's_fate": {"WC(0001)": {"note": "These leave out a possible way of decomposing, which wasn't searched.", "r²SCAN+rVV10": ["thins or decomposes", "thins or decomposes", "thins or decomposes"], "rev-vdW-DF2": ["thins or decomposes", "thins or decomposes", "thins or decomposes"], "optB88-vdW": ["thins or decomposes", "thins or decomposes", "thins or decomposes"]}, "SiO₂": {"r²SCAN+rVV10": ["stays", "stays", "is thinned by heat"], "rev-vdW-DF2": ["stays", "stays", "is thinned by heat"], "optB88-vdW": ["stays", "stays", "is thinned by heat"], "HSE06-D3(BJ)": ["stays", "stays", "is thinned by heat"], "ωB97M-V": ["stays", "stays", "is thinned by heat"]}}, "log10_of_the_precursor's_uptake_on_WC(0001)_over_that_on_SiO₂": {"without the inhibitor": {"r²SCAN+rVV10": [0.0, 0.0, 0.0], "rev-vdW-DF2": [0.1, 0.4, 1.0], "optB88-vdW": [0.0, 0.0, 0.1], "spread": [0.1, 0.4, 1.0]}}, "at_250_C": {"the inhibitor": "By r²SCAN+rVV10, on WC(0001) the inhibitor thins or decomposes, and on SiO₂ it stays. On WC(0001) heat breaks up a molecule of the layer in very roughly 10^-4 s (C₄H₁₂NSi* → CH₃* + C₃H₉NSi*, +0.0 eV), though its fragments may rejoin. What that leaves can differ from the calculated gap. On WC(0001) the layer's form comes from a reaction in which its Si–C bond parts, but a lone molecule mostly reacts by scission of one of its C–H bonds, from which no way to that form was calculated. On SiO₂ the inhibitor's own barrier is rough, as its top is no saddle. On SiO₂ heat removes a better-held molecule of the layer in very roughly 10^1 s (C₃H₉OSi* + H* → C₃H₁₀OSi, +2.2 eV), but that uses up the acidic H, and so only thins it. What that leaves can differ from the calculated gap. On SiO₂ one more molecule would still lower the free energy, by about 0.5 eV. On SiO₂ our full layer is denser than most measured trimethylsilyl layers on silica, so a real one may block far less.", "without the inhibitor": "By r²SCAN+rVV10, on WC(0001) the precursor binds by 2.6 eV and stays, and is assumed to be taken up at every collision, which is an upper limit, as any barrier on its way in is left out. On WC(0001) its bound state already has a bond far longer than in the gas, and so is partly reacted. On SiO₂ the precursor is taken up by reacting (O–H* + HfCl₄ → O–HfCl₃* + HCl), at about 10^4 s⁻¹. Its calculated uptake is within tenfold on the two by all 3 methods. It's over 1 s⁻¹ on both by all 3 methods."}}, "run_times": {"about": "Measured hours of all the calculations that this pair draws on, most of which other records share. A card is a GPU.", "programs": ["dft", "dft", "PET-MAD-S 1.6.0", "simple-dftd3 1.7"], "r²SCAN+rVV10": {"core_hours": 979.4}, "rev-vdW-DF2": {"core_hours": 72.1}, "optB88-vdW": {"core_hours": 65.31}, "HSE06-D3(BJ)": {"core_hours": 7.78, "card_hours": 0.2}, "ωB97M-V": {"core_hours": 23.59, "card_hours": 0.39}, "searches, and other runs": {"core_hours": 361.05, "card_hours": 0.17}}}